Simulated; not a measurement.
{"formula": "Ga2MoO4(SeO3)2", "space_group": "Pnma", "property": "effective masses", "method": {"name": "r²SCAN without spin–orbit coupling or phonons, as the bare bands' conductivity masses, averaged over each edge's carriers at 300 K", "program": "The DFT code and BoltzTraP2 26.3.1"}, "notes": ["A carrier's mass is the harmonic mean over directions.", "The distance to the next band is the least at one k-point, among the states within 0.1 eV of the edge.", "A density-of-states mass gives the effective density of states at 300 K, and can lie under the conductivity mass where a band isn't parabolic.", "Coordinates of k are in the reciprocal axes of the conventional cell.", "The remaining notes are on the crystal's structure and ground state.", "In a wide-gap oxide of Ti, V, Nb, Ta, Mo or W, the gap in r²SCAN is typically 0 to 15% below the measured edge of absorption, by our tests."], "caution": "Some of these results are doubtful; see the notes after them.", "structure": {"cell": {"a": 8.802, "b": 6.034, "c": 15.056}, "sites": [["Ga", "8d", 0.0025, 0.0061, 0.1478], ["Mo", "4c", 0.333, 0.25, 0.1634], ["Se", "4c", 0.2723, 0.25, 0.4931], ["Se", "4c", 0.3109, 0.25, 0.8076], ["O", "4c", 0.1101, 0.25, 0.7991], ["O", "4c", 0.1314, 0.25, 0.1101], ["O", "4c", 0.4051, 0.25, 0.5813], ["O", "4c", 0.4094, 0.25, 0.28], ["O", "8d", 0.0838, 0.5268, 0.6147], ["O", "8d", 0.1619, 0.5285, 0.9364], ["O", "8d", 0.161, 0.5285, 0.2395]], "relaxed_in": "r²SCAN", "starting_structure": "a measured one from the Crystallography Open Database"}, "values": {"electron_mass_mₑ": 5.5, "electron_masses_by_direction_mₑ": {"along a": 3.4, "along c": 5.2, "along b": 20}, "electron_density_of_states_mass_mₑ": 8.1, "effective_density_of_conduction_states_at_300_K_per_cm3": 5.8e+20, "conduction_bottom_at": "near k = (0, 0.27, 0)", "distance_to_the_next_conduction_band_eV": 0.0, "hole_mass_mₑ": 5.1, "hole_masses_by_direction_mₑ": {"along b": 3.4, "along c": 4.8, "along a": 12}, "hole_density_of_states_mass_mₑ": 4.6, "effective_density_of_valence_states_at_300_K_per_cm3": 2.5e+20, "valence_top_at": "Γ", "distance_to_the_next_valence_band_eV": 0.0}, "ground_state": {"method": "r²SCAN", "program": "dft", "energy_above_hull_meV_per_atom": 0, "magnetic_order": "none"}, "notes_on_the_results": {"notes": ["The conduction band comes within 0.02 eV of its bottom at Γ too."], "on_the_method": {"known_error": "We have no test on bands as narrow as its electrons' and holes', whose masses depend strongly on the functional, and whose real carriers often hop as small polarons."}}, "run_times": {"this_property": ["r²SCAN single point with band energies, 6 runs (60 atoms, 12 k-points): from 17 s (bands at 1 k-point) to 3.3 min (bands at 320 k-points) on 16 vCPUs (AMD EPYC), summing to 10 min.", "BoltzTraP2, band interpolation and Boltzmann transport (60 atoms, 20 bands, 301 irreducible k-points): 5 s on 4 vCPUs (AMD EPYC).", "Together these used 2.7 vCPU-hours."]}}